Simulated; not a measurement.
{"formula": "TmNi2B2C", "space_group": "I4/mmm", "property": "surface energy and work function", "of": {"face": "(1 0 1)", "termination": "half a plane of Tm, with Ni at 0.82 Å beneath it as cut"}, "method": {"name": "r²SCAN on a slab", "program": "our DFT code", "known_error": "In our r²SCAN tests, work functions were 0.2 eV too low on average and up to 0.7 (37 faces of 16 crystals), and five elements' mean surface energies within 21% of measurement; compounds' are untested."}, "notes": ["The slab has no spin, so any moment that Ni would take up at the face is left out.", "The surface stress is rough: in our test on one face of a metal, it went from 0.8 to 1.9 N/m with the mesh and the thickness.", "The cut leaves half of one plane on each side, and a face that ends in a whole plane can have very different values.", "The slab is bare and stoichiometric. A learned potential (PET-OMat) chose its cut and starting positions, from which r²SCAN relaxed it. A reconstruction may have been missed, and no other thickness was tried.", "The remaining notes are on the crystal's structure and ground state.", "Tm is calculated as trivalent, with its 4f electrons held in the core, so their moment and levels are left out. Its PAW file is pslibrary's, regenerated with an added f projector that was set by agreement with VASP."], "values": {"surface_energy_J_per_m2": 2.27, "work_function_eV": 2.72, "tensile_surface_stress_averaged_over_directions_N_per_m": 1.2, "outer_atoms_move_out_from_slab_middle_A": {"Tm": -0.25}}, "structure": {"cell": {"a": 3.464, "c": 10.494}, "sites": [["Tm", "2a", 0, 0, 0], ["Ni", "4d", 0, 0.5, 0.25], ["B", "4e", 0, 0, 0.3582], ["C", "2b", 0, 0, 0.5]], "relaxed_in": "r²SCAN", "starting_structure": "a calculated one from the Materials Project", "slab": {"atoms": 60, "thickness_A": 16.4, "surface_cell": {"a": 5.79, "b": 6.93, "gamma": 72.6}}}, "ground_state": {"method": "r²SCAN", "program": "our DFT code", "energy_above_hull_meV_per_atom": 0, "magnetic_order_without_4f_moments": "none"}, "notes_on_the_results": {"notes": ["The cut breaks 20.9 Tm–Ni (3.14 Å), 10.4 Ni–B (2.07 Å), 10.4 Ni–Ni (2.45 Å), 10.4 Tm–C (2.45 Å) and 10.4 Tm–Tm (3.46 Å) bonds per nm², besides 20.9 Tm–B (2.87 Å) contacts, for the two new faces together.", "Another cut of this face gives 2.52 J/m², as the mean of its two sides."]}, "run_times": {"this_property": ["The learned potential PET-OMat, first guess at the structure, which DFT may not use (6 atoms): 7 s on 4 vCPUs (AMD EPYC).", "The learned potential PET-OMat, screening and relaxations of candidate slabs, 3 runs (at most 112 atoms): from 42 s (1 face) to 3.4 min (12 faces) on 16 vCPUs (AMD EPYC), summing to 5.0 min.", "Our DFT code, r²SCAN relaxation in a fixed cell, 4 runs (cell with vacuum): from 23 s (18 atoms, 121 k-points, 5 steps) to 3.2 min (60 atoms, 42 k-points, 5 steps) on 16 vCPUs (Intel Xeon), summing to 6.6 min.", "Our DFT code, r²SCAN single point, 5 runs: from 20 s (18 atoms, 256 k-points, cell with vacuum) to 3.2 min (60 atoms, 80 k-points, cell with vacuum) on 16 vCPUs (Intel Xeon), summing to 7.3 min.", "Our DFT code, r²SCAN single point, 3 runs (6 atoms): from 63 s (3,328 k-points) to 2.4 min (3,600 k-points) on 4 vCPUs (Intel Xeon), summing to 5.0 min.", "Together these used 5.4 vCPU-hours.", "These runs were for 4 cuts of its faces together."]}}